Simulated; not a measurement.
{"formula": "Sr2SnO4", "space_group": "I4/mmm", "property": "electronic permittivity and Born charges", "method": {"name": "HSE06 perturbation theory, with the ions held, on the structure from r²SCAN", "program": "dft", "known_error": "In our tests of HSE06 on 19 crystals without moments, the electronic permittivity was typically 2% from the measured one, and at worst 35% too low."}, "notes": ["The indices and the reflectance, at normal incidence, hold well below the gap and above the vibrations, and the polarisability is by Clausius and Mossotti's relation. A single permittivity is a mean over directions, and the single index and the reflectance follow from the mean electronic permittivity. The principal indices are listed lowest first, and the birefringence is their spread.", "Tensors have x along a and y in the plane of a and b, and a Born tensor is that of the atom at its site's listed position, with a row for each direction of the field. An element's sites are numbered in the structure's order.", "The structure's stability wasn't tested in HSE06.", "The values leave out spin–orbit coupling.", "The remaining notes are on the crystal's structure and ground state.", "The gap in r²SCAN is typically 20 to 30% too narrow, by our tests."], "structure": {"cell": {"a": 4.057, "c": 12.623}, "sites": [["Sr", "4e", 0, 0, 0.3537], ["Sn", "2a", 0, 0, 0], ["O", "4c", 0, 0.5, 0], ["O", "4e", 0, 0, 0.1633]], "relaxed_in": "r²SCAN", "starting_structure": "a calculated one from the Materials Project"}, "values": {"electronic_permittivity": 3.5, "refractive_index": 1.87, "principal_refractive_indices": [1.863, 1.863, 1.885], "birefringence": 0.022, "reflectance_below_the_gap": 0.092, "electronic_polarisability_Å3_per_formula_unit": 11.3, "electronic_permittivity_tensor": [[3.47, 0, 0], [0, 3.47, 0], [0, 0, 3.55]], "born_charges_e": [{"site": "Sr", "mean": 2.47, "tensor": [[2.36, 0, 0], [0, 2.36, 0], [0, 0, 2.69]]}, {"site": "Sn", "mean": 4.1, "tensor": [[4.28, 0, 0], [0, 4.28, 0], [0, 0, 3.73]]}, {"site": "O1", "mean": -2.28, "tensor": [[-1.88, 0, 0], [0, -3.24, 0], [0, 0, -1.73]]}, {"site": "O2", "mean": -2.23, "tensor": [[-1.94, 0, 0], [0, -1.94, 0], [0, 0, -2.83]]}]}, "ground_state": {"method": "r²SCAN", "program": "dft", "energy_above_hull_meV_per_atom": 6, "magnetic_order": "none"}, "notes_on_the_results": {"notes": ["The remaining notes are on the crystal's structure and ground state.", "The crystal lies 6 meV per atom above another structure of this formula, one from the Materials Project in space group P4_2/ncm."]}, "run_times": {"this_property": ["HSE06 single point (7 atoms, 32 k-points): 5 s on 16 vCPUs (AMD EPYC).", "HSE06 DFPT permittivity and Born charges with their ground state, 2 runs (7 atoms): 55 s (32 k-points) and 7.7 min (147 k-points) on 16 vCPUs (AMD EPYC).", "Together these used 2.3 vCPU-hours."]}}